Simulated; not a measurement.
{"title": "Ligand swap with a co-reactant, on α-cristobalite SiO₂(101) with 4.9 single silanols per nm²: first SbCl₃ binds at O–H and loses Cl as HCl; and in this step Te(SiMe₃)₂ binds to the grafted group, whose Cl leaves with one SiMe₃", "sort": "ligand swap with a co-reactant", "process": "Steps of this sort occur in a co-reactant's half-cycle of atomic layer deposition. These molecules and this surface are one of many combinations that were calculated for comparison, and need not be a working process.", "equation": "O–SbCl₂* + Te(SiMe₃)₂ → O–SbCl(Te(SiMe₃))* + SiMe₃Cl", "notation": "A star marks what is bound to the surface. The atoms before a grafted atom count the surface's hydrogens that its ligands have taken, and it may be bonded to more. SiMe₃ is trimethylsilyl.", "surface": "α-cristobalite SiO₂(101) with 4.9 single silanols per nm², carrying the product of O–H* + SbCl₃ → O–SbCl₂* + HCl. Its Sb atom is bonded to one O of the face's own", "molecules": ["SbCl₃, antimony trichloride", "Te(SiMe₃)₂, bis(trimethylsilyl)tellurium"], "series": [{"series": "on α-cristobalite SiO₂(101) with 4.9 single silanols per nm²: first MCl₃ binds at O–H and loses Cl as HCl; and in this step Te(SiMe₃)₂ binds to the grafted group, whose Cl leaves with one SiMe₃", "what_changes": "the central atom M", "here": "Sb"}, {"series": "on α-cristobalite SiO₂(101) with 4.9 single silanols per nm²: first SbL₃ binds at O–H and loses L as HL; and in this step Te(SiMe₃)₂ binds to the grafted group, whose L leaves with one SiMe₃", "what_changes": "the ligand L", "here": "Cl"}, {"series": "on α-cristobalite SiO₂(101) with 4.9 single silanols per nm²: first SbCl₃ binds at O–H and loses Cl as HCl; and in this step a molecule binds to the grafted group, whose Cl leaves with one SiMe₃", "what_changes": "the molecule", "here": "Te(SiMe₃)₂"}], "method": {"slab": "The slab was cut from the bulk crystal, with two sheets of tetrahedra. Its lowest layers are held at the bulk's places, and their cut bonds are capped with H. Its top was annealed with the learned potential PET-MAD-S 1.6, and r²SCAN+rVV10 then chose among several forms. The cell has r²SCAN+rVV10's own lattice constants. For this record DFT relaxed all but the 40 held atoms of the slab's 114 (Si₃₂SbH₁₅O₆₄Cl₂), in a periodic cell of 12.86 by 12.86 Å at 99° (1.63 nm²) that is 27.5 Å high.", "dft": "Plane-wave PAW DFT in our DFT code, with a cutoff of 540 eV (around which the plane waves fade out), the Γ point alone, Gaussian smearing of 0.01 eV and a dipole correction. Each gas is one molecule in a box, at the same cutoff. Structures were converged on r²SCAN+rVV10's own forces, to 0.03 eV/Å unless a doubt says otherwise, by our optimiser, in which a learned potential only chooses the next point. Each energy is then a single point with a search for lower electronic states, magnetic ones included. The values in HSE06-D3(BJ), rev-vdW-DF2, RPBE and ωB97M-V are such single points on r²SCAN+rVV10's structures, and not those methods' own minima or saddles. RPBE has no dispersion term, so can put a state that dispersion binds, as it does a large adsorbed molecule, far too high.", "search": "Paths were searched with the potential PET-MAD (PET-MAD-S 1.6, learned from r²SCAN without spin), with D3(BJ) added. From 2 choices of reacting atoms it relaxed 288 poses with the bonds half made, tried to climb from 39 of them to saddles, and drove the bonds from 20 other starts, and found 32 paths, repeats included. A second learned potential made 192 further searches for saddles and relaxed 200 poses of the adsorbed gas. The path that is given began as the second potential's proposal. 7 of the lowest paths were then tried in DFT. The record gives one that runs downhill from the gas if there is one, and otherwise the lowest, preferring those without side reactions. Each saddle has a negative curvature in DFT, and was followed down on both sides. A lower path, or another reaction altogether, may exist. Any barrier between the gas and the path's start wasn't searched for in DFT.", "zero_point_terms": "They are harmonic, from the vibrations of 19 atoms at and around the reacting bonds, with all the others held. Each is for r²SCAN+rVV10's own states, and needn't suit a method whose value is between others. None is given for a value whose free molecule isn't wholly among those atoms.", "warnings": "The optimiser's points go through the program's interface for dynamics, which can warn of a trajectory's energy whenever the search jumps to an unrelated structure. A real change of electronic state at a given structure shows against its single point, and is then listed as a doubt."}, "known_errors": ["This sort of step hasn't been checked against measurements. Where 17 of our saddles' energies from the gas were set against experiments, mostly for small molecules on silicon and metals, r²SCAN+rVV10 was off by 0.38 eV on average (70% of their mean size), and too low in 16. On the same structures the error was 0.30 eV (55%) in rev-vdW-DF2, 0.28 eV (51%) in RPBE.", "In 97 random steps of this kind, searched with one potential, a second search with twice the tries found a path more than 0.1 eV lower, or one with no barrier, in 16, where barriers averaged 0.9 eV. Three slower ones hadn't ended, and neither search can find a mechanism that wasn't among its routes.", "On our structures, mostly of non-metals, VASP's single points repeated 133 of r²SCAN+rVV10's barriers to 0.008 eV on average (1% of their mean size), and 159 reaction energies to 0.012 eV (1%). A finer k-mesh moved such values by under 0.01 eV on average (under 1%), and by 0.17 eV at most.", "Energies are electronic ones, extrapolated to no smearing, with no zero-point, thermal or entropy terms and no spin–orbit coupling. They hold for this slab and coverage, and the slab's size wasn't varied for this case."], "reacting_bonds": {"site_and_mechanism": "through a ring of four atoms", "bonds_to_form": ["Sb112–Te115", "Si117–Cl114"], "bonds_to_break": ["Te115–Si117"], "bonds_free_to_break_or_stay": ["Sb112–Cl114"]}, "outcome": "One saddle was found on the path.", "values": [{"quantity": "barrier", "definition": "The energy of the saddle less that of the adsorbed complex. The path itself starts 0.11 eV above the latter, and no barrier between those two was calculated.", "eV": {"r²SCAN+rVV10": 0.92, "HSE06-D3(BJ)": 0.87, "rev-vdW-DF2": 0.82, "RPBE": 0.95, "ωB97M-V": 1.01}, "agreement": "The slab's 4 methods with dispersion span 0.19 eV, or 21% of r²SCAN+rVV10's value.", "zero_point_term_to_add_eV": {"r²SCAN+rVV10": 0.01}}, {"quantity": "saddle's energy from the gas", "definition": "The energy of the saddle less that of the reactants apart. It's negative where the saddle lies below the gas's level.", "eV": {"r²SCAN+rVV10": -0.09, "HSE06-D3(BJ)": -0.33, "rev-vdW-DF2": -0.12, "RPBE": 1.26, "ωB97M-V": -0.05}, "agreement": "The slab's 4 methods with dispersion agree on the sign, and span 0.28 eV. RPBE, without dispersion, has the opposite sign to r²SCAN+rVV10."}, {"quantity": "reverse barrier", "definition": "The energy of the saddle less that of the path's end.", "eV": {"r²SCAN+rVV10": 1.08, "HSE06-D3(BJ)": 1.1, "rev-vdW-DF2": 1.0, "RPBE": 1.2, "ωB97M-V": 1.16}, "agreement": "The slab's 4 methods with dispersion span 0.16 eV, or 15% of r²SCAN+rVV10's value.", "zero_point_term_to_add_eV": {"r²SCAN+rVV10": -0.01}}, {"quantity": "largest rise", "definition": "Each method's own largest rise from one state to a later one, between the reactants and the products, among the states that it calculated. In r²SCAN+rVV10 it's from the adsorbed complex to the saddle.", "eV": {"r²SCAN+rVV10": 0.92, "HSE06-D3(BJ)": 0.87, "rev-vdW-DF2": 0.82, "RPBE": 1.26, "ωB97M-V": 1.01}, "agreement": "The slab's 4 methods with dispersion span 0.19 eV, or 21% of r²SCAN+rVV10's value.", "zero_point_term_to_add_eV": {"r²SCAN+rVV10": 0.01}}, {"quantity": "adsorption energy", "definition": "The energy of the adsorbed complex less that of the reactants apart. It's negative where the gas binds, before it reacts. Only places near the reacting sites were searched.", "eV": {"r²SCAN+rVV10": -1.01, "HSE06-D3(BJ)": -1.2, "rev-vdW-DF2": -0.94, "RPBE": 0.31, "ωB97M-V": -1.06}, "agreement": "The slab's 4 methods with dispersion agree on the sign, and span 0.26 eV, or 26% of r²SCAN+rVV10's value. RPBE, without dispersion, has the opposite sign to r²SCAN+rVV10."}, {"quantity": "reaction energy", "definition": "The energy of the products apart less that of the reactants apart. It's negative where the step releases energy. The surface after was relaxed from this path's end, and may not be in its lowest form.", "eV": {"r²SCAN+rVV10": -0.44, "HSE06-D3(BJ)": -0.59, "rev-vdW-DF2": -0.42, "RPBE": -0.11, "ωB97M-V": -0.42}, "agreement": "The slab's 4 methods with dispersion agree on the sign, and span 0.17 eV, or 39% of r²SCAN+rVV10's value. RPBE, without dispersion, has the same sign as r²SCAN+rVV10."}, {"quantity": "reaction energy to the lowest product found", "definition": "The same equation's energy, to the lowest product of a separate search over sites and conformers, which a learned potential proposed and DFT relaxed. No path to that product was calculated. This case's series take this value. Its route or site, before it relaxed: through a ring of four atoms. In it Sb112 is bonded to O98, Cl113 and Te115; Te115 is bonded to Si130 and Sb112.", "eV": {"r²SCAN+rVV10": -0.79, "HSE06-D3(BJ)": -0.89, "rev-vdW-DF2": -0.76, "RPBE": -0.31, "ωB97M-V": -0.8}, "agreement": "The slab's 4 methods with dispersion agree on the sign, and span 0.13 eV, or 16% of r²SCAN+rVV10's value. RPBE, without dispersion, has the same sign as r²SCAN+rVV10."}, {"quantity": "reaction energy before anything leaves", "definition": "The energy of the path's end less that of the reactants apart.", "eV": {"r²SCAN+rVV10": -1.17, "HSE06-D3(BJ)": -1.43, "rev-vdW-DF2": -1.11, "RPBE": 0.06, "ωB97M-V": -1.21}, "agreement": "The slab's 4 methods with dispersion agree on the sign, and span 0.32 eV, or 27% of r²SCAN+rVV10's value. RPBE, without dispersion, has the opposite sign to r²SCAN+rVV10."}, {"quantity": "desorption energy of what leaves", "definition": "The energy of the products apart less that of the path's end. It includes the surface's relaxation afterwards, and no barrier to it was searched for.", "eV": {"r²SCAN+rVV10": 0.74, "HSE06-D3(BJ)": 0.85, "rev-vdW-DF2": 0.69, "RPBE": -0.17, "ωB97M-V": 0.79}, "agreement": "The slab's 4 methods with dispersion agree on the sign, and span 0.16 eV, or 22% of r²SCAN+rVV10's value. RPBE, without dispersion, has the opposite sign to r²SCAN+rVV10.", "zero_point_term_to_add_eV": {"r²SCAN+rVV10": -0.03}}], "rate_constants": {"about": "log₁₀ of rates in s⁻¹ over one saddle at one site, by harmonic transition-state theory. Each takes its method's energies, and r²SCAN+rVV10's quantum vibrations of the atoms that the zero-point terms cover, with those under 50 cm⁻¹ raised to that. The spread is that of the methods with dispersion. It isn't the whole error, since tunnelling, other paths, anharmonic motion and the other atoms' entropy are left out. None is given where a barrier is too low for the theory, or from a molecule that the method binds by under 3kT. They haven't been checked against measurements, and aren't rates of growth or etching.", "tables": [{"of": "From the adsorbed complex over the saddle. The molecule can desorb instead, so this doesn't rank gases by how readily they react.", "rates": [{"celsius": 100, "log10_per_second": {"r²SCAN+rVV10": -0.9, "HSE06-D3(BJ)": -0.2, "rev-vdW-DF2": 0.4, "RPBE": null, "ωB97M-V": -2.1}, "spread_in_decades": 2.5}, {"celsius": 200, "log10_per_second": {"r²SCAN+rVV10": 1.8, "HSE06-D3(BJ)": 2.3, "rev-vdW-DF2": 2.8, "RPBE": null, "ωB97M-V": 0.8}, "spread_in_decades": 2.0}, {"celsius": 300, "log10_per_second": {"r²SCAN+rVV10": 3.5, "HSE06-D3(BJ)": 3.9, "rev-vdW-DF2": 4.3, "RPBE": null, "ωB97M-V": 2.6}, "spread_in_decades": 1.7}, {"celsius": 400, "log10_per_second": {"r²SCAN+rVV10": 4.7, "HSE06-D3(BJ)": 5.0, "rev-vdW-DF2": 5.4, "RPBE": null, "ωB97M-V": 4.0}, "spread_in_decades": 1.4}]}, {"of": "Backwards from the path's end over the saddle. The molecule can desorb instead, so this doesn't rank gases by how readily they react.", "rates": [{"celsius": 100, "log10_per_second": {"r²SCAN+rVV10": -2.8, "HSE06-D3(BJ)": -3.0, "rev-vdW-DF2": -1.6, "RPBE": null, "ωB97M-V": -3.8}, "spread_in_decades": 2.2}, {"celsius": 200, "log10_per_second": {"r²SCAN+rVV10": 0.3, "HSE06-D3(BJ)": 0.1, "rev-vdW-DF2": 1.2, "RPBE": null, "ωB97M-V": -0.5}, "spread_in_decades": 1.7}, {"celsius": 300, "log10_per_second": {"r²SCAN+rVV10": 2.3, "HSE06-D3(BJ)": 2.2, "rev-vdW-DF2": 3.1, "RPBE": null, "ωB97M-V": 1.6}, "spread_in_decades": 1.5}, {"celsius": 400, "log10_per_second": {"r²SCAN+rVV10": 3.7, "HSE06-D3(BJ)": 3.6, "rev-vdW-DF2": 4.4, "RPBE": null, "ωB97M-V": 3.1}, "spread_in_decades": 1.3}]}]}, "states": {"about": "All of these are r²SCAN+rVV10's, unless a key names another method. An atom's number is its place in the cell, and a bonded neighbour is any atom within about 1.3 times the sum of the covalent radii, which at a saddle can be a mere contact. Energies count from the surface before the step, with any arriving gas far away. An imaginary wavenumber is from DFT's curvature along a direction that the optimiser's model gave, so its size is a lower limit. A slab's gap and edges are those of the whole thin slab at its k-points, surface states and underside included, so they aren't the material's own. Where a molecule has no bound empty level, its LUMO is a state of its box. The dipole is the whole cell's, and is positive where its positive end is on top.", "in_order": [{"state": "the surface before the step", "is": "a minimum", "lengths_Å": {"Sb112–Cl114": 2.41}, "bonded_neighbours_Å": {"Sb112": "O98 1.93, Cl113 2.36, Cl114 2.41", "Cl114": "Sb112 2.41"}, "bader_charges_e": {"Sb112": 1.85, "Cl114": -0.6}, "gap_eV": {"r²SCAN+rVV10": 5.23, "HSE06-D3(BJ)": 5.95}, "band_edges_from_the_vacuum_eV": {"r²SCAN+rVV10": {"highest_filled": -7.59, "lowest_empty": -2.35}, "HSE06-D3(BJ)": {"highest_filled": -8.07, "lowest_empty": -2.12}}, "dipole_e_Å": -0.2}, {"state": "the arriving gas", "is": "a molecule of Si₂C₆H₁₈Te", "lengths_Å": {"Te115–Si117": 2.52}, "bonded_neighbours_Å": {"Te115": "Si130 2.52, Si117 2.52", "Si117": "C119 1.87, C118 1.87, C116 1.87, Te115 2.52"}, "bader_charges_e": {"Te115": -0.95, "Si117": 2.63}, "homo_lumo_gap_eV": {"r²SCAN+rVV10": 4.72, "HSE06-D3(BJ)": 4.89}}, {"state": "the adsorbed complex", "is": "a minimum off the path, the lowest that was found with the gas whole, which may lie at another site", "energy_eV": -1.01, "lengths_Å": {"Te115–Si117": 2.54, "Te115–H109": 2.5, "Te115–Sb112": 4.13}, "bonded_neighbours_Å": {"H109": "O106 0.98", "Sb112": "O98 1.93, Cl113 2.39, Cl114 2.39", "Te115": "Si130 2.54, Si117 2.54", "Si117": "C119 1.86, C116 1.86, C118 1.87, Te115 2.54"}, "bader_charges_e": {"H109": 0.59, "Sb112": 1.84, "Te115": -0.94, "Si117": 2.65, "sum over the atoms from the gas": 0.11}, "gap_eV": {"r²SCAN+rVV10": 3.69, "HSE06-D3(BJ)": 4.32}, "dipole_e_Å": 0.0}, {"state": "the path's start", "is": "a minimum", "energy_eV": -0.9, "lengths_Å": {"Sb112–Te115": 2.91, "Si117–Cl114": 3.77, "Te115–Si117": 2.63, "Sb112–Cl114": 2.59}}, {"state": "the saddle", "is": "a saddle", "energy_eV": -0.09, "lengths_Å": {"Sb112–Te115": 2.79, "Si117–Cl114": 2.5, "Te115–Si117": 3.2, "Sb112–Cl114": 2.84}, "angles_deg": {"Si117–Te115–Sb112": 91, "Cl114–Sb112–Te115": 75, "Te115–Si117–Cl114": 73, "Sb112–Cl114–Si117": 107}, "imaginary_wavenumber_per_cm": 122, "bonded_neighbours_Å": {"Sb112": "O98 1.94, Cl113 2.50, Cl114 2.84, Te115 2.79", "Cl114": "Si117 2.50, Sb112 2.84", "Te115": "Si130 2.57, Sb112 2.79", "Si117": "C116 1.86, C118 1.86, C119 1.87, Cl114 2.50"}, "bader_charges_e": {"Sb112": 1.46, "Cl114": -0.71, "Te115": -0.53, "Si117": 2.71}, "gap_eV": {"r²SCAN+rVV10": 3.29, "HSE06-D3(BJ)": 3.89}, "dipole_e_Å": 0.85}, {"state": "the path's end", "is": "a minimum", "energy_eV": -1.17, "lengths_Å": {"Sb112–Te115": 2.74, "Si117–Cl114": 2.14, "Te115–Si117": 4.92, "Sb112–Cl114": 3.4}, "bonded_neighbours_Å": {"Sb112": "O98 1.95, Cl113 2.46, Te115 2.74", "Cl114": "Si117 2.14", "Te115": "Si130 2.56, Sb112 2.74", "Si117": "C116 1.84, C119 1.85, C118 1.86, Cl114 2.14"}, "bader_charges_e": {"Sb112": 1.38, "Cl114": -0.8, "Te115": -0.57, "Si117": 2.94}, "gap_eV": {"r²SCAN+rVV10": 2.96, "HSE06-D3(BJ)": 3.58}, "dipole_e_Å": 0.68}, {"state": "the surface after the step", "is": "a minimum", "lengths_Å": {"Sb112–Te115": 2.74}, "bonded_neighbours_Å": {"Sb112": "O98 1.95, Cl113 2.44, Te115 2.74", "Te115": "Si130 2.55, Sb112 2.74"}, "bader_charges_e": {"Sb112": 1.35, "Te115": -0.56}, "gap_eV": {"r²SCAN+rVV10": 2.83, "HSE06-D3(BJ)": 3.43}, "band_edges_from_the_vacuum_eV": {"r²SCAN+rVV10": {"highest_filled": -5.54, "lowest_empty": -2.71}, "HSE06-D3(BJ)": {"highest_filled": -5.91, "lowest_empty": -2.47}}, "dipole_e_Å": 0.52}, {"state": "the leaving gas", "is": "a molecule of SiC₃H₉Cl", "lengths_Å": {"Si117–Cl114": 2.08}, "bonded_neighbours_Å": {"Cl114": "Si117 2.08", "Si117": "C119 1.86, C118 1.86, C116 1.86, Cl114 2.08"}, "bader_charges_e": {"Cl114": -0.81, "Si117": 2.96}, "homo_lumo_gap_eV": {"r²SCAN+rVV10": 7.08, "HSE06-D3(BJ)": 7.35}}]}, "structures": {"about": "Positions in Å of the reacting groups and the atoms that hold them, with the vacuum along +z. The slab is periodic in its plane, so two bonded atoms may be printed a cell apart. The minima and saddles are r²SCAN+rVV10's.", "the path's start": "O98 1.34 11.30 13.84; Sb112 1.19 11.05 15.75; Cl113 3.21 9.44 15.64; Cl114 -0.73 12.80 15.77; Te115 -0.69 8.83 15.53; C116 -3.60 11.01 15.97; Si117 -2.64 9.79 17.01; C118 -1.88 10.59 18.51; C119 -3.67 8.33 17.51; H120 -3.72 11.94 16.54; H121 -3.10 11.26 15.04; H122 -4.58 10.60 15.73; H123 -2.69 10.98 19.13; H124 -1.24 11.43 18.25; H125 -1.31 9.88 19.12; H126 -3.24 7.79 18.36; H127 -3.83 7.63 16.69; H128 -4.65 8.71 17.82; C129 1.14 7.98 18.61; Si130 0.48 7.10 17.11; C131 -0.87 5.90 17.54; C132 1.83 6.27 16.16; H133 0.35 8.44 19.21; H134 1.87 8.75 18.34; H135 1.65 7.25 19.24; H136 -1.65 6.33 18.17; H137 -1.34 5.50 16.64; H138 -0.42 5.06 18.08; H139 2.73 6.88 16.12; H140 2.07 5.33 16.68; H141 1.54 6.01 15.14", "the saddle": "O98 1.39 11.30 13.84; Sb112 1.24 10.94 15.74; Cl113 3.24 9.44 15.75; Cl114 -1.23 12.35 15.67; Te115 -0.72 8.96 15.57; C116 -4.19 11.66 15.72; Si117 -2.91 10.92 16.84; C118 -2.47 11.82 18.41; C119 -3.54 9.25 17.41; H120 -4.20 12.75 15.80; H121 -3.99 11.41 14.68; H122 -5.18 11.28 15.96; H123 -3.22 11.59 19.17; H124 -2.40 12.90 18.27; H125 -1.50 11.47 18.79; H126 -2.86 8.80 18.14; H127 -3.71 8.55 16.59; H128 -4.49 9.45 17.91; C129 0.64 8.16 18.82; Si130 0.16 7.25 17.26; C131 -1.29 6.11 17.53; C132 1.60 6.31 16.54; H133 -0.19 8.74 19.23; H134 1.48 8.83 18.64; H135 0.96 7.44 19.58; H136 -2.18 6.62 17.90; H137 -1.54 5.60 16.60; H138 -1.01 5.35 18.27; H139 2.49 6.92 16.47; H140 1.82 5.46 17.20; H141 1.36 5.92 15.56", "the path's end": "O98 1.29 11.20 13.89; Sb112 1.20 10.71 15.78; Cl113 3.37 9.56 15.85; Cl114 -1.61 12.58 16.23; Te115 -0.47 8.55 15.60; C116 -4.63 12.51 15.29; Si117 -3.63 12.13 16.79; C118 -3.98 13.29 18.20; C119 -3.69 10.35 17.28; H120 -4.61 13.58 15.04; H121 -4.28 11.95 14.42; H122 -5.68 12.24 15.44; H123 -5.00 13.14 18.55; H124 -3.87 14.33 17.90; H125 -3.31 13.10 19.04; H126 -2.95 10.11 18.04; H127 -3.53 9.70 16.42; H128 -4.68 10.14 17.68; C129 1.51 7.77 18.56; Si130 0.83 6.90 17.05; C131 -0.50 5.69 17.57; C132 2.17 6.05 16.08; H133 0.72 8.28 19.11; H134 2.29 8.49 18.31; H135 1.96 7.02 19.23; H136 -1.27 6.17 18.17; H137 -0.97 5.23 16.69; H138 -0.05 4.89 18.17; H139 2.96 6.74 15.78; H140 2.63 5.27 16.70; H141 1.77 5.58 15.18"}, "run_times": ["search for the lowest product with the learned potential PET-MAD and D3(BJ), 2 runs (116 to 141 atoms): 413 to 664 s each on 16 vCPUs (AMD EPYC).", "first guesses at the step's saddles with the learned potential PET-MAD and D3(BJ), 2 runs (116 to 141 atoms): 324 to 687 s each on 16 vCPUs (AMD EPYC, Intel Xeon).", "relaxations with a learned potential, and not DFT, 3 runs (114 to 141 atoms): 18 to 54 s each on one shared H100.", "checks of the proposed structures with the learned potential PET-MAD and D3(BJ), 3 runs (116 to 141 atoms): 36 to 707 s each on 8 vCPUs (AMD EPYC, Intel Xeon).", "r²SCAN+rVV10 relaxation in our DFT code, with the learned potential PET-MAD choosing the steps, 16 runs (112 to 141 atoms): 32 to 221 s each on 16 vCPUs (AMD EPYC, Intel Xeon).", "r²SCAN+rVV10 single point in our DFT code, with a search for lower electronic states, 19 runs (112 to 141 atoms): 43 to 241 s each on 16 vCPUs (AMD EPYC, Intel Xeon, Intel Xeon 6975P-C).", "r²SCAN+rVV10 relaxation of a molecule in our DFT code, with the learned potential PET-MAD choosing the steps, 2 runs (4 to 14 atoms): 45 to 90 s each on 8 vCPUs (Intel Xeon).", "r²SCAN+rVV10 single point of a molecule in our DFT code, with a search for lower electronic states, 2 runs (4 to 14 atoms): 26 to 107 s each on 8 vCPUs (AMD EPYC 9755, Intel Xeon).", "search for the step's paths with the learned potential PET-MAD and D3(BJ) (141 atoms): 7,260 s on 16 vCPUs (AMD EPYC).", "searches for saddles and their ends with a learned potential, and not DFT, 3 runs (141 atoms): 32 to 158 s each on one shared H100.", "turning groups about their bonds, with no energies: 3 s on 4 vCPUs (AMD EPYC).", "r²SCAN+rVV10 relaxation of a molecule in our DFT code, with the learned potential PET-MAD choosing the steps (27 atoms): 86 s on 16 vCPUs (Intel Xeon).", "r²SCAN+rVV10 single point of a molecule in our DFT code, with a search for lower electronic states (27 atoms): 50 s on 16 vCPUs (Intel Xeon).", "r²SCAN+rVV10 search for saddles and their ends in our DFT code, with the learned potential PET-MAD choosing the steps (141 atoms): 3,733 s on 16 vCPUs (Intel Xeon).", "rev-vdW-DF2 single point in our DFT code, with a search for lower electronic states, 2 runs (114 to 127 atoms): 49 to 71 s each on 16 vCPUs (AMD EPYC, Intel Xeon 6975P-C).", "RPBE single point in our DFT code, with a search for lower electronic states, 2 runs (114 to 127 atoms): 42 to 76 s each on 16 vCPUs (Intel Xeon).", "HSE06-D3(BJ) single point in our DFT code, with a search for lower electronic states, 2 runs (114 to 127 atoms): 174 to 458 s each on 16 vCPUs (AMD EPYC, Intel Xeon).", "ωB97M-V single point in our DFT code, with a search for lower electronic states (127 atoms): 932 s on 16 vCPUs (AMD EPYC).", "rev-vdW-DF2 single point of a molecule in our DFT code, with a search for lower electronic states (27 atoms): 33 s on 16 vCPUs (Intel Xeon).", "RPBE single point of a molecule in our DFT code, with a search for lower electronic states (27 atoms): 37 s on 16 vCPUs (Intel Xeon).", "HSE06-D3(BJ) single point of a molecule in our DFT code, with a search for lower electronic states (27 atoms): 59 s on 16 vCPUs (AMD EPYC).", "ωB97M-V single point of a molecule in our DFT code, with a search for lower electronic states (27 atoms): 96 s on 16 vCPUs (AMD EPYC).", "rev-vdW-DF2 single point of a molecule in our DFT code, with a search for lower electronic states (14 atoms): 53 s on 8 vCPUs (AMD EPYC 9755).", "RPBE single point of a molecule in our DFT code, with a search for lower electronic states (14 atoms): 20 s on 8 vCPUs (AMD EPYC 9755).", "HSE06-D3(BJ) single point of a molecule in our DFT code, with a search for lower electronic states (14 atoms): 54 s on 8 vCPUs (AMD EPYC 9755).", "ωB97M-V single point of a molecule in our DFT code, with a search for lower electronic states (14 atoms): 165 s on 8 vCPUs (Intel Xeon).", "ωB97M-V single point in our DFT code, with a search for lower electronic states (114 atoms): 32 s on one H100.", "rev-vdW-DF2 single points on 4 structures in our DFT code, with a search for lower electronic states (141 atoms): 748 s on 16 vCPUs (Intel Xeon).", "RPBE single points on 4 structures in our DFT code, with a search for lower electronic states (141 atoms): 143 s on 16 vCPUs (AMD EPYC).", "HSE06-D3(BJ) single points on 4 structures in our DFT code, with a search for lower electronic states (141 atoms): 67 s on one H100.", "ωB97M-V single points on 4 structures in our DFT code, with a search for lower electronic states (141 atoms): 8,010 s on 16 vCPUs (Intel Xeon).", "r²SCAN+rVV10 force constants by finite differences in our DFT code, 6 runs (27 to 141 atoms): 258 to 2,397 s each on 16 vCPUs (AMD EPYC, AMD EPYC 9755, Intel Xeon, Intel Xeon 6975P-C).", "r²SCAN+rVV10 force constants by finite differences in our DFT code (14 atoms): 610 s on 8 vCPUs (AMD EPYC 9755)."]}